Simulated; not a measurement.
{"formula": "Ta2Pd9Sn", "space_group": "P4/mmm", "property": "Bader charges", "method": {"name": "r²SCAN, with Bader's analysis of the density", "program": "our DFT code", "known_error": "In our tests on over 100 crystals, our DFT code's and VASP's mean charges of an element differed by 0.01 e in the median, and by about 0.3 e at most, in perchlorates, where our DFT code's match a calculation with all the electrons."}, "notes": ["Sites are numbered by element in the order of the structure's list, and are given only where an element's atoms differ by 0.05 e or more.", "A Bader charge is not an oxidation state: in a salt it's usually smaller, and in an alloy it also counts how the atoms share the space.", "Our own script averages the atoms' charges, and gives any maximum of the density on a bond between two like atoms of a non-metal or metalloid to those atoms.", "Electrons between the atoms, as in an electride, count as an atom's unless the density has a maximum there.", "The values leave out spin–orbit coupling."], "values": {"mean_charges_e": {"Ta": 1.6, "Pd": -0.43, "Sn": 0.65}, "charges_of_unlike_sites_e": {"Pd1": -0.35, "Pd2": -0.49, "Pd3": -0.47, "Pd4": -0.39}, "mean_basin_volumes_Å3": {"Ta": 13.0, "Pd": 16.0, "Sn": 16.8}}, "structure": {"cell": {"a": 3.949, "c": 11.966}, "sites": [["Ta", "2g", 0, 0, 0.3308], ["Pd", "1c", 0.5, 0.5, 0], ["Pd", "2e", 0, 0.5, 0.5], ["Pd", "2h", 0.5, 0.5, 0.3396], ["Pd", "4i", 0, 0.5, 0.1786], ["Sn", "1a", 0, 0, 0]], "relaxed_in": "r²SCAN", "starting_structure": "a calculated one from the Alexandria database"}, "ground_state": {"method": "r²SCAN", "program": "our DFT code", "energy_above_hull_meV_per_atom": 55, "magnetic_order": "none"}, "run_times": {"this_property": ["Our DFT code, r²SCAN single point with Bader charges (12 atoms, 486 k-points): 37 s on 4 vCPUs (AMD EPYC)."]}}